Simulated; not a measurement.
{"formula": "NiPtCu6", "space_group": "P4/mmm", "property": "electric field gradients and quadrupole couplings", "method": {"name": "r²SCAN", "program": "our DFT code", "known_error": "In our tests on 74 crystals, 83 quadrupole couplings of various elements lay typically 10% from the measured ones, and within 25% four times in five, though small ones can be far off."}, "notes": ["The gradients are for atoms at rest. Vzz is the tensor's principal value of largest size. A coupling is the size of eQVzz/h, for the isotope's tabulated quadrupole moment Q (Stone, IAEA, INDC(NDS)-0833, 2021). A site's number counts its element's sites in the structure's order. The gradients are calculated with harder PAW data than usual, which can change the gradients at elements other than Pt by about a tenth.", "Spin–orbit coupling is left out, which can move the gradients at and beside Pt. In our tests it moved some heavy elements' by next to nothing, and Bi's in Bi₂Se₃ by over half.", "The gradient at Pt is what is left of large parts that cancel. In our repeats of gradients over 0.3 × 10²¹ V/m² that passed our other checks, our DFT code's and VASP's sizes differed by over a quarter at 3 of 36 sites of Pd and 12 of 55 of Pt."], "caution": "Some of these results are doubtful; see the notes after them.", "values": {"sites": {"Ni": {"Vzz_1e21_V_per_m2": null}, "Cu1": {"Vzz_1e21_V_per_m2": 1.49, "asymmetry": 0.0, "isotope": "63Cu", "quadrupole_coupling_size_MHz": 7.94, "highest_NQR_line_MHz": 3.97}, "Cu2": {"Vzz_1e21_V_per_m2": 3.49, "asymmetry": 0.0, "isotope": "63Cu", "quadrupole_coupling_size_MHz": 18.5, "highest_NQR_line_MHz": 9.27}, "Cu3": {"Vzz_1e21_V_per_m2": 2.37, "asymmetry": 0.03, "isotope": "63Cu", "quadrupole_coupling_size_MHz": 12.6, "highest_NQR_line_MHz": 6.31}}}, "structure": {"cell": {"a": 3.632, "c": 7.18}, "sites": [["Ni", "1a", 0, 0, 0], ["Pt", "1b", 0, 0, 0.5], ["Cu", "1c", 0.5, 0.5, 0], ["Cu", "1d", 0.5, 0.5, 0.5], ["Cu", "4i", 0, 0.5, 0.2386]], "relaxed_in": "r²SCAN", "starting_structure": "a calculated one from the Alexandria database"}, "ground_state": {"method": "r²SCAN", "program": "our DFT code", "energy_above_hull_meV_per_atom": 30, "magnetic_order": "none"}, "notes_on_the_results": {"notes": ["In 10²¹ V/m², Vzz comes out as −0.21 (asymmetry 0.00) at Ni. That isn't given as a value, since it changes much with the k-points.", "At Pt, a coarser mesh of k-points changes the gradient by 23%.", "By Löwdin's projections, Pt's d orbitals hold 9.29 electrons, and dxy + dx²−y² − (dxz + dyz)/2 − dz² is +0.01, with z along the axis of Vzz. These counts move charge from anions to cations, so they compare only between sites with like neighbours, and to about 0.03 electron. A positive imbalance makes Vzz more positive, but uneven p orbitals, which aren't counted, often outweigh it.", "At Cu1, Cu2 and Cu3, a coarser mesh of k-points may change the gradient by up to a quarter, or by 0.04 × 10²¹ V/m² where it is small."]}, "run_times": {"this_property": ["Our DFT code, r²SCAN single point with electric field gradients (8 atoms, 4,096 k-points, 800 eV cutoff): 53 s on 16 vCPUs (AMD EPYC).", "Our DFT code, r²SCAN single point with electric field gradients (8 atoms, 1,960 k-points, 800 eV cutoff): 1.7 min on 4 vCPUs (AMD EPYC).", "Our DFT code, r²SCAN single point (8 atoms, 968 k-points): 35 s on 4 vCPUs (AMD EPYC).", "Together these used 23 vCPU-minutes."]}}